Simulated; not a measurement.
{"formula": "C6H6NO8PrS", "space_group": "P-1", "property": "relaxed structure and formation energy", "method": {"name": "r²SCAN+rVV10", "program": "our DFT code", "known_error": "On molecular and organic crystals with hydrogen in our tests, none with a Hubbard U, it put 14 formation energies 0.1 eV per atom below their measured enthalpies, and made volumes 5% too small, on average. Its competing phases and elements may have used any of our builds. Put on one zero, their energies agreed within 0.13 meV per atom in nine of ten, but about one magnetic run in fifty ended in another state."}, "notes": ["The hull is built from a list of measured and predicted phases of these elements, in the same method. Most of those were relaxed by a learned potential and then loosely by DFT, which in a few left the potential's cell as it was.", "The formation energy leaves out zero-point energy, which matters with so much hydrogen.", "An organic compound can lie far above the hull and still keep, since its bonds change only over high barriers.", "The groups are judged by their atoms' distances, and leave out bonds to metals.", "A label such as H1 counts that element's sites, in the structure's order.", "Our list of phases has no other structure of this formula, so none was compared.", "Pr is calculated as trivalent, with its 4f electrons held in the core, so their moment and levels are left out. Its PAW file is pslibrary's, regenerated with an added f projector that was set by agreement with VASP.", "Holding 4f in the core leaves false steps in formation energy from one lanthanide to the next. In our tests against measurement, and relative to La₂O₃, the sesquioxides in plain r²SCAN are bound too weakly by 0.4 eV for each Pr, 0.25 for Nd and 0.1 for Sm, and too strongly by up to 0.1 for Tb to Er and 0.2 for Tm. Gd's and Lu's, with 4f in the valence, are 0.15 and 0.2 too weak on that scale. The steps are smaller in alloys. The energy above the hull mostly cancels these steps. A frozen 4f shell overstates the lanthanides' contraction. In our r²SCAN tests against measured cells, insulators' volumes were typically 2% too large with Pr or Nd and 1 to 2% too small with Dy to Tm, against 0.5% too large with Y, La or Lu. Pr's filled 4f level can really lie above the anions' bands, and narrow the gap greatly. Pr₂O₃'s measured optical gap is 3.9 eV (quoted by Boust et al., arXiv:2110.00400), while in our test HSE06 gave 5.3 with Pr's 4f shell frozen.", "The gap in r²SCAN+rVV10 is usually too narrow, unless a real 4f level lies inside it."], "values": {"formation_energy_eV_per_atom": -1.024, "energy_above_hull_meV_per_atom": 206, "band_gap_eV": 3.26, "gap_is_direct": true, "least_direct_gap_eV": 3.26, "density_g_per_cm3": 2.74, "volume_Å3_per_atom": 10.38, "magnetic_order_without_4f_moments": "none", "covalent_groups_of_non_metals_per_formula_unit": {"C6H4NO3": 1, "H2O": 1, "SO4": 1}, "dimensions_of_bonding": 3, "is_polar": false, "nearest_neighbours_Å": {"H–O": 0.98, "H–C": 1.08, "C–O": 1.24, "N–O": 1.3, "C–C": 1.37, "O–S": 1.46, "Pr–O": 2.41}, "neighbours": {"N": "1 O at 1.30 Å and 2 C at 1.35 and 1.36 Å", "H1 and H4": "1 O at 0.98 Å, facing 1 O at 1.76 to 1.80 Å (O–H···O 164 to 165°)", "H2, H3, H5 and H6": "1 C at 1.08 Å", "Pr": "9 O at 2.41 to 2.62 Å", "C1 and C2": "1 H at 1.08 Å, 1 N at 1.35 to 1.36 Å and 1 C at 1.37 to 1.38 Å (N–C–C 120°)", "C3 and C4": "1 H at 1.08 Å and 2 C at 1.37 to 1.40 Å (C–C–C 120°)", "C5": "3 C (1 at 1.39, 1 at 1.40 and 1 at 1.50 Å)", "C6": "2 O at 1.24 and 1.27 Å (126° apart) and 1 C at 1.50 Å", "O1": "1 S at 1.47 Å and 1 Pr at 2.47 Å", "O2": "1 S at 1.46 Å", "O3": "1 N at 1.30 Å and 1 Pr at 2.45 Å", "O4": "2 H at 0.98 Å (108° apart) and 1 Pr at 2.56 Å", "O5 and O8": "1 C at 1.24 to 1.27 Å and 1 Pr at 2.41 to 2.52 Å", "O6 and O7": "1 S at 1.50 Å and 2 Pr at 2.53 to 2.62 Å", "S": "4 O (1 at 1.46, 1 at 1.47 and 2 at 1.50 Å)"}, "lowest_mixture_of_other_formulas": [{"formula": "NH4HCO3", "space_group": "Pccn", "share_of_atoms": 0.435, "formation_energy_eV_per_atom": -0.965, "structure_is_from": "the Materials Project"}, {"formula": "Pr2(CO3)3", "space_group": "I2_13", "share_of_atoms": 0.304, "formation_energy_eV_per_atom": -2.436, "structure_is_by_analogy": true}, {"formula": "C", "share_of_atoms": 0.152}, {"formula": "H2O", "space_group": "R-3", "share_of_atoms": 0.065, "formation_energy_eV_per_atom": -1.067, "structure_is_from": "the Materials Project"}, {"formula": "S", "share_of_atoms": 0.043}], "energy_above_that_mixture_meV_per_atom": 206}, "structure": {"cell": {"a": 6.567, "b": 7.254, "c": 10.306, "alpha": 102.79, "beta": 93.67, "gamma": 91.84}, "sites": [["N", "2i", 0.1988, 0.1272, 0.1465], ["H", "2i", 0.1448, 0.4608, 0.7225], ["H", "2i", 0.1831, 0.8448, 0.1509], ["H", "2i", 0.2227, 0.407, 0.1376], ["H", "2i", 0.3112, 0.6104, 0.6977], ["H", "2i", 0.2946, 0.3261, 0.892], ["H", "2i", 0.2694, 0.7414, 0.9112], ["Pr", "2i", 0.3314, 0.2338, 0.4857], ["C", "2i", 0.2135, 0.9423, 0.0878], ["C", "2i", 0.2351, 0.2646, 0.0795], ["C", "2i", 0.2585, 0.8903, 0.9562], ["C", "2i", 0.273, 0.2165, 0.9469], ["C", "2i", 0.2838, 0.027, 0.8822], ["C", "2i", 0.3238, 0.9807, 0.7374], ["O", "2i", 0.0392, 0.7382, 0.4949], ["O", "2i", 0.1053, 0.6366, 0.262], ["O", "2i", 0.1403, 0.1741, 0.2676], ["O", "2i", 0.2865, 0.4781, 0.7015], ["O", "2i", 0.263, 0.0957, 0.6718], ["O", "2i", 0.3328, 0.8749, 0.4093], ["O", "2i", 0.3377, 0.5597, 0.4344], ["O", "2i", 0.4208, 0.8338, 0.6939], ["S", "2i", 0.1956, 0.7019, 0.3983]], "relaxed_in": "r²SCAN+rVV10", "before_relaxation": {"source": "a measured one from the Crystallography Open Database", "space_group": "P-1", "cell": {"a": 6.618, "b": 7.279, "c": 10.361, "alpha": 102.65, "beta": 92.7, "gamma": 90.03}, "sites": [["N", "2i", 0.1972, 0.1356, 0.1469], ["H", "2i", 0.183, 0.483, 0.72], ["H", "2i", 0.2002, 0.8614, 0.1374], ["H", "2i", 0.2227, 0.398, 0.122], ["H", "2i", 0.276, 0.569, 0.671], ["H", "2i", 0.2772, 0.3185, 0.8996], ["H", "2i", 0.2807, 0.7753, 0.9187], ["Pr", "2i", 0.3282, 0.237, 0.4835], ["C", "2i", 0.2173, 0.9532, 0.0889], ["C", "2i", 0.2274, 0.2719, 0.0789], ["C", "2i", 0.2633, 0.9017, 0.9578], ["C", "2i", 0.2647, 0.2246, 0.9469], ["C", "2i", 0.284, 0.0375, 0.8836], ["C", "2i", 0.3285, 0.9911, 0.738], ["O", "2i", 0.0409, 0.7435, 0.4928], ["O", "2i", 0.122, 0.6512, 0.2648], ["O", "2i", 0.1425, 0.1826, 0.2711], ["O", "2i", 0.2647, 0.4871, 0.6955], ["O", "2i", 0.2723, 0.1086, 0.6745], ["O", "2i", 0.3337, 0.882, 0.4157], ["O", "2i", 0.344, 0.5656, 0.4346], ["O", "2i", 0.4253, 0.8408, 0.6951], ["S", "2i", 0.202, 0.7105, 0.4001]]}}, "measured": ["The calculation began from the structure of COD 4308567 (Inorganic Chemistry, 2005, doi:10.1021/ic0487575)."], "notes_on_the_results": {"notes": ["DFT reaches this structure both by itself and after a learned potential has taken the relaxation's first steps. No distortion of lower symmetry was looked for, except any that an order of spins or orbitals brings, so the crystal may be unstable against one.", "Through its 9 O, Pr shares edges with 2 Pr and 1 S, and corners with 3 S. Through its 4 O, S shares an edge with 1 Pr, and corners with 3 Pr. That count leaves out N and C.", "The formation energy is relative to N₂ molecules, H₂ molecules, double hcp Pr, graphite, O₂ molecules and orthorhombic S₈.", "No moments survive from a start with parallel spins.", "The band gap is direct, at the zone-boundary point k = (0.5, 0, 0). The valence bands are as high at the zone-boundary point k = (0.5, −0.5, 0), to within 0.01 eV. Here k is in the reciprocal axes of the conventional cell."]}, "run_times": {"relaxation_and_ground_state": ["The learned potential PET-OMat, first guess at the structure, which DFT may not use (46 atoms): 20 s on 4 vCPUs (Intel Xeon).", "Our DFT code, r²SCAN+rVV10 single point, 3 runs (46 atoms): from 13 s (24 k-points, spin-polarised) to 26 s (90 k-points) on 16 vCPUs (AMD EPYC), summing to 54 s.", "Our DFT code, r²SCAN+rVV10 relaxation, 2 runs (46 atoms): 29 s (24 k-points, 10 steps) and 40 s (18 k-points, 9 steps) on 16 vCPUs (AMD EPYC).", "Our DFT code, r²SCAN+rVV10 single point with band energies, 2 runs (46 atoms, 24 k-points): 19 s (bands at 46 k-points) and 31 s (bands at 111 k-points) on 16 vCPUs (AMD EPYC).", "Together these used 47 vCPU-minutes."]}}